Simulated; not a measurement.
{"formula": "Y2FeIr4Ge3", "space_group": "P-4m2", "property": "Bader charges", "method": {"name": "r²SCAN, with Bader's analysis of the density", "program": "our DFT code", "known_error": "In our tests on over 100 crystals, our DFT code's and VASP's mean charges of an element differed by 0.01 e in the median, and by about 0.3 e at most, in perchlorates, where our DFT code's match a calculation with all the electrons."}, "notes": ["Sites are numbered by element in the order of the structure's list, and are given only where an element's atoms differ by 0.05 e or more.", "A Bader charge is not an oxidation state: in a salt it's usually smaller, and in an alloy it also counts how the atoms share the space.", "Our own script averages the atoms' charges, and gives any maximum of the density on a bond between two like atoms of a non-metal or metalloid to those atoms.", "Electrons between the atoms, as in an electride, count as an atom's unless the density has a maximum there.", "The values leave out spin–orbit coupling.", "The remaining notes are on the crystal's structure and ground state.", "r²SCAN puts the magnetic metals Cr, Fe and Co too low in energy beside many of their compounds, so one that has been made can seem unstable, most of all where that element is among its competing phases.", "r²SCAN can give a metal moments that are too large, or that the real one lacks, and can choose the wrong order."], "structure": {"cell": {"a": 4.135, "c": 10.228}, "sites": [["Y", "2g", 0, 0.5, 0.2513], ["Fe", "1a", 0, 0, 0], ["Ir", "1c", 0.5, 0.5, 0.5], ["Ir", "1d", 0, 0, 0.5], ["Ir", "2g", 0, 0.5, 0.8684], ["Ge", "1b", 0.5, 0.5, 0], ["Ge", "2g", 0, 0.5, 0.6328]], "relaxed_in": "r²SCAN", "starting_structure": "a calculated one from the Alexandria database"}, "values": {"mean_charges_e": {"Y": 1.83, "Fe": 0.53, "Ir": -1.25, "Ge": 0.26}, "charges_of_unlike_sites_e": {"Ir1": -0.94, "Ir2": -0.93, "Ir3": -1.56}, "mean_basin_volumes_Å3": {"Y": 14.9, "Fe": 12.0, "Ir": 22.5, "Ge": 14.4}}, "ground_state": {"method": "r²SCAN", "program": "our DFT code", "energy_above_hull_meV_per_atom": 48, "magnetic_order": "antiferromagnetic"}, "run_times": {"this_property": ["Our DFT code, r²SCAN single point with Bader charges (20 atoms, 243 k-points, spin-polarised): 63 s on 16 vCPUs (AMD EPYC)."]}}